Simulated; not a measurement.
{"what": "the S 2p, Ga 2p and N 1s XPS lines at a defect", "defect": "a dangling bond on N, backed by three Ga", "passivant": "S in place of the N", "place": "1.2 Å into the Al₀.₂₅Ga₀.₇₅N from interface 2, the N face, (000-1), of Al₀.₂₅Ga₀.₇₅N under Al₂O₃", "stack": "Al₂O₃ on Al₀.₂₅Ga₀.₇₅N(0001)", "series": ["XPS lines: one dangling bond's passivants (at H166, a dangling bond on N, backed by three Ga) in a stack of Al₂O₃ on Al₀.₂₅Ga₀.₇₅N(0001), by the passivant", "XPS lines: S in place of the N on the dangling bonds in a stack of Al₂O₃ on Al₀.₂₅Ga₀.₇₅N(0001)"], "model": "The clean cell has 285 atoms and is 11.5 × 11.5 Å in the plane. It repeats 13 Å of Al₀.₂₅Ga₀.₇₅N and 11 Å of amorphous Al₂O₃, with no vacuum. The cell is a periodic stack of 13 Å of Al₀.₂₅Ga₀.₇₅N(0001), at GaN's r²SCAN lattice in the plane, and 11 Å of amorphous Al₂O₃, of about 3.2 g/cm³. The alloy's Al atoms lie at random, while its band edges are those of an ordered crystal. The channel's two faces have 12 N–Al, 10 Ga–O, 4 Al–O, 3 N–H and 1 Ga–H bonds. The film has just enough oxygen to close every shell. The learned potentials NEP89 and PET-MAD melted the film and cooled it over about 110 ps, with restraints that kept the faces' chosen bonds, the layers and a small dipole, and hindered its crystallising. It was chosen from several such quenches for a clean gap and a weak field in the channel, in r²SCAN, as Al₂O₃ on GaN(0001), whose elements were then changed. r²SCAN made and undid 24 defects in it, to let it settle, and relaxed its atoms and its period. A real interface has many local structures, and this is only one model. The disorder of so small a cell leaves a built-in field of about 0.6 V/nm in the film, in HSE06, which shifts its levels with depth. The Al₂O₃ has partly ordered, following the crystal, with its O in five planes, so it is no true glass, though its band edges are taken as the glass's.", "method": "XPS binding energies by ΔSCF in VASP 6.6.1, with plane waves to 420 eV and PAW potentials, in the screened hybrid HSE06, the meta-GGA r²SCAN and the GGA PBEsol, each self-consistent. A binding energy is the total energy with one core electron taken from one atom, less the ground state's, with the atoms held. The valence electrons relax about the hole. The hole is spherical and has no spin, and the other core electrons are frozen, so there are no multiplets, spin–orbit splittings, satellites or widths. The structures were relaxed beforehand in our DFT code's HSE06. The runs have the one k-point (¼, ¼, ¼). The electron leaves the cell, and the hole's periodic images are removed by this study's own solution of Komsa and Pasquarello's model, with the layers' calculated optical permittivities. That leaves a lone hole at its nearest interface, with the thick layer on each side going on for ever, and with any layer of under 8.5 Å between them as it is. No layer has free carriers. The defect has the lowest form that a search found near its site, from starts that were built by rule or proposed by learned potentials. It's named as it was built, and its bonds show what it became. Only a few of the added and near atoms have a hole. Most near ones were picked for a bond to an added atom or for the largest change of their potential in our DFT code, so they aren't typical. Each charge has the spin that a search for lower electronic states found in our DFT code, and keeps it with the hole. Of the charges that stayed at the defect, those given are up to three that HSE06 has lowest as the Fermi level crosses the gap of Al₀.₂₅Ga₀.₇₅N, with the one at its top, and the neutral one of a bare O vacancy. None under −4 was tried, and those over +4 only for some impurities and added protons. The defect's own images are removed by that model too, with static permittivities, and its cell is lined up with the clean stack at the far atoms. The PAW files are Al_GW, Ga_d, H, N, O and S_GW. VASP's warning from BRMIX comes once, as a charged cell's run starts from neutral atoms' densities, and is harmless there. Where mixing didn't settle, a run went on by direct minimisation, and any error from FEXCP is that first try's.", "known_errors": "Against measurements, this study's HSE06 values (r²SCAN's at metals) were off on average by 0.32 eV (28.4%) in 55 shifts of atoms at interfaces or defects (with the right sign in 50 of the 51 of 0.3 eV or more), 0.33 eV (12.1%) in 16 shifts between layers (with the right sign in 16 of the 16 of 0.3 eV or more) and 0.42 eV (42% of a typical shift of 1 eV) in 38 lines counted from another element's or from a metal's Fermi level. Our marks are 25% with nine right signs in ten for each of the first two groups, and 0.5 eV for the third. By those, the first misses. Without GeO₂'s values, whose miss led us to change Ge's PAW file, the first group was 0.29 eV (26.6%) off, and the first misses. 49 more measured values have no calculated one. A measured peak's assignment to a bonding is itself often inferred, and some were measured on another shell, as Ga's and Ge's 3d. Of the shifts in the first two groups, Ga's 6 were 0.39 eV (55%) off, too small. As a test of the frozen core, HSE06's shifts between gas molecules were set against all-electron ΔSCF in PySCF: S 2p was, on average over 2 shifts, 0.52 eV (7%) too large; Ga 2p was, on average over 2 shifts, 0.08 eV (5%) too large; N 1s was, on average over 5 shifts, 0.07 eV (2%) off. In r²SCAN, a cell of twice the area moved six shifts in three clean stacks by up to 0.04 eV (4% of a shift of 1 eV), and a 4 × 4 mesh of k-points by up to 0.01. A shift between two layers includes this model's interface dipole. Its error can only be judged from the band offsets, which have the functional's own error too. In our DFT code's HSE06 its barrier for holes from Al₀.₂₅Ga₀.₇₅N into amorphous Al₂O₃, at its (0001) face, is 0.77 eV (77%) under the median of 2 laboratories' measurements. Over this study's defects the size checks average 0.02, 0.03 and 0.07 eV at charges 0, ±1 and ±2 (about 9, 3 and 6% of the initial-state changes), though far-reaching forms have none. At ±3 and ±4, where few have one, the correction for the defect's images averages 0.4 eV (25%). No higher charge has one, so those are the least sure. ", "conventions": "A shift is positive where the binding energy is higher, and counts from a layer's mean line in the clean stack: Ga 2p and N 1s from that of the Al₀.₂₅Ga₀.₇₅N. A mean line is that of the layer's regular inner atoms, with their mean initial state and the mean screening of up to three of them. A shift's initial-state part is that of the core's Kohn–Sham level in the ground state, and its final-state part is the rest, which comes from how the hole is screened. Each binding energy is calculated as a difference from the same line in a gas, and put on an absolute scale by the measured S 2p₃/₂ at 170.2 eV in H₂S (as given in Jolly, Lawrence Berkeley Laboratory report LBL-2565, 1974) and N 1s at 405.56 eV in NH₃ (as given in Huang, J. Chem. Theory Comput., 20, 7990, 2024). A shift uses no measured value. The valence edge of Al₀.₂₅Ga₀.₇₅N is its bulk's, at the layer's middle in the clean stack, in each functional's own bands, and a crystal's includes spin–orbit coupling. Its distance from this cell's last filled level is our DFT code's, with r²SCAN's for PBEsol. A measurement from the Fermi level is higher by that level's height over the edge. An IAO charge is an atom's charge in our DFT code's intrinsic atomic orbitals, in HSE06, without the hole. Atoms keep their numbers in the clean stack. A depth counts from the plane that divides two layers, which an interface's own atoms can lie on either side of. Interface 1 is the Ga face, (0001), of Al₀.₂₅Ga₀.₇₅N under Al₂O₃. Interface 2 is the N face, (000-1), of Al₀.₂₅Ga₀.₇₅N under Al₂O₃. Added atoms follow the last. A change is an atom's binding energy with the defect, less its own in the clean stack. Places in Å count from the defect's centre, with z across the layers.", "mean_lines_of_the_clean_stack": [{"line": "Ga 2p", "layer": "Al₀.₂₅Ga₀.₇₅N", "inner_atoms": 34, "of_which_a_hole_counts_in_the_mean": 1, "shift_eV": "the zero", "Ga 2p binding energy from the valence edge of Al₀.₂₅Ga₀.₇₅N, less that of gaseous GaCl₃ from the vacuum, eV": {"HSE06": -11.24, "r²SCAN": -10.66, "PBEsol": -10.32}, "standard_deviation_of_their_initial_state_shifts_in_PBEsol_eV": 0.05, "slope_of_the_layer's_initial_state_shifts_along_z_in_PBEsol_eV_per_nm": -0.04, "part of the line that is screening by the other layers, in the continuum model, eV": 0.03}, {"line": "N 1s", "layer": "Al₀.₂₅Ga₀.₇₅N", "inner_atoms": 45, "of_which_a_hole_counts_in_the_mean": 1, "shift_eV": "the zero", "N 1s binding energy from the valence edge of Al₀.₂₅Ga₀.₇₅N, eV": {"HSE06": 395.01, "r²SCAN": 395.47, "PBEsol": 395.94}, "standard_deviation_of_their_initial_state_shifts_in_PBEsol_eV": 0.15, "slope_of_the_layer's_initial_state_shifts_along_z_in_PBEsol_eV_per_nm": -0.04, "part of the line that is screening by the other layers, in the continuum model, eV": 0.03}], "the_same_atoms_in_the_clean_stack": [{"atom": "Ga17", "place": "1.5 Å into the Al₀.₂₅Ga₀.₇₅N from interface 2", "bonds_angstrom": {"N3": 1.948, "N1": 1.963, "N2": 1.971, "N32": 1.977}, "iao_charge": 0.85, "Ga 2p shift, eV": {"HSE06": 0.24, "r²SCAN": 0.23, "PBEsol": 0.23}, "parts_of_PBEsol's_shift_eV": {"initial_state": 0.14, "final_state": 0.09}}, {"atom": "N32", "place": "3.5 Å into the Al₀.₂₅Ga₀.₇₅N from interface 2", "bonds_angstrom": {"Al47": 1.897, "Ga48": 1.958, "Ga46": 1.961, "Ga17": 1.977}, "iao_charge": -0.9, "N 1s shift, eV": {"HSE06": 0.11, "r²SCAN": 0.1, "PBEsol": 0.1}, "parts_of_PBEsol's_shift_eV": {"initial_state": 0.07, "final_state": 0.03}}], "with_the_defect": [{"charge": "0", "net_spin_moment_mu_B": 0, "Fermi levels at which our DFT code's HSE06 has it lowest of the charges that stayed at the defect, in eV over the valence edge of Al₀.₂₅Ga₀.₇₅N where that layer comes nearest, in a gap of 3.71 eV": [0.0, 3.71], "place": "0.5 Å into the Al₀.₂₅Ga₀.₇₅N from interface 2", "new_bonds_angstrom": {"Ga16–S286": 2.27, "Ga17–S286": 2.27, "Ga28–S286": 2.28}, "atoms_with_a_hole": [{"atom": "S286", "which": "added", "place": "0.5 Å into the Al₀.₂₅Ga₀.₇₅N from interface 2", "bonds_angstrom": {"Ga17": 2.268, "Ga16": 2.269, "Ga28": 2.284}, "bond_angles_degrees": [99, 100, 101], "iao_charge": -0.19, "S 2p₃/₂ binding energy from the valence edge of Al₀.₂₅Ga₀.₇₅N, eV": {"HSE06": 160.03, "r²SCAN": 160.53, "PBEsol": 160.88}}, {"atom": "Ga17", "which": "bonded to the added S", "place": "1.5 Å into the Al₀.₂₅Ga₀.₇₅N from interface 2", "bonds_angstrom": {"N3": 1.935, "N2": 1.953, "N32": 1.97, "S286": 2.268}, "iao_charge": 0.73, "Ga 2p shift, eV": {"HSE06": 0.32, "r²SCAN": 0.3, "PBEsol": 0.29}, "parts_of_PBEsol's_shift_eV": {"initial_state": 0.37, "final_state": -0.08}, "change_eV": {"HSE06": 0.07, "r²SCAN": 0.07, "PBEsol": 0.06}, "parts_of_PBEsol's_change_eV": {"initial_state": 0.23, "final_state": -0.17}}, {"atom": "N32", "which": "3.5 Å from the defect's centre", "place": "3.5 Å into the Al₀.₂₅Ga₀.₇₅N from interface 2", "bonds_angstrom": {"Al47": 1.901, "Ga48": 1.963, "Ga46": 1.964, "Ga17": 1.97}, "iao_charge": -0.9, "N 1s shift, eV": {"HSE06": 0.2, "r²SCAN": 0.19, "PBEsol": 0.18}, "parts_of_PBEsol's_shift_eV": {"initial_state": 0.2, "final_state": -0.02}, "change_eV": {"HSE06": 0.09, "r²SCAN": 0.09, "PBEsol": 0.08}, "parts_of_PBEsol's_change_eV": {"initial_state": 0.13, "final_state": -0.05}}], "near_atoms_angstrom": {"S286": [0.0, 0.0, 0.0], "Ga17": [1.96, 0.53, 1.02], "Ga16": [-0.45, -1.93, 1.1], "Ga28": [-1.45, 1.42, 1.05], "O210": [-2.29, -0.71, -1.96], "O190": [0.54, 2.38, -2.02], "O254": [1.62, -1.62, -2.23], "N3": [2.2, 2.35, 0.42], "N5": [0.91, -3.11, 0.36], "N10": [-3.15, 0.73, 0.45], "N15": [-2.3, -2.25, 0.62], "N2": [3.19, -0.81, 0.31], "N13": [-0.9, 3.17, 0.42], "Al259": [-2.31, -2.29, -1.2], "N43": [-1.32, 1.3, 2.99], "N32": [1.81, 0.49, 2.98], "Al223": [2.22, 2.34, -1.47]}, "PBEsol's initial-state changes of the near atoms' lines, with no hole, eV": {"Ga17 2p": 0.23, "Ga16 2p": 0.22, "Ga28 2p": 0.22, "O210 1s": -0.15, "O190 1s": -0.11, "O254 1s": -0.14, "N3 1s": -0.01, "N5 1s": -0.01, "N10 1s": 0.01, "N15 1s": 0.0, "N2 1s": -0.01, "N13 1s": 0.01, "Al259 2p": -0.01, "N43 1s": 0.12, "N32 1s": 0.13, "Al223 2p": -0.01}}], "agreement_of_the_functionals_on_the_changes": {"margin": 0.1, "all methods": {"on_each_atom's_sign": {"agree": 0, "disagree": 0, "too_close_to_tell": 2}, "on_each_pair's_order": {"agree": 0, "disagree": 0, "too_close_to_tell": 1}}, "r²SCAN against HSE06": {"on_each_atom's_sign": {"agree": 0, "disagree": 0, "too_close_to_tell": 2}, "on_each_pair's_order": {"agree": 0, "disagree": 0, "too_close_to_tell": 1}, "mean_difference": 0.0, "mean_absolute_difference_as_percent_of_the_mean_size": null, "mean_absolute_difference_in_changes_between_atoms_as_percent_of_their_mean_size": null}, "PBEsol against HSE06": {"on_each_atom's_sign": {"agree": 0, "disagree": 0, "too_close_to_tell": 2}, "on_each_pair's_order": {"agree": 0, "disagree": 0, "too_close_to_tell": 1}, "mean_difference": -0.01, "mean_absolute_difference_as_percent_of_the_mean_size": null, "mean_absolute_difference_in_changes_between_atoms_as_percent_of_their_mean_size": null}}, "median minutes for one hole on 32 CPUs, with each functional starting from the last one's orbitals": {"PBEsol": 6.6, "r²SCAN": 7.5, "HSE06": 47.8}, "run_times": ["single points of the ground state in VASP, in PBEsol, then r²SCAN, then HSE06, 2 runs (284 to 285 atoms): 2,915 to 3,882 s each on 32 vCPUs (AMD EPYC).", "single points with a core hole in VASP, in PBEsol, then r²SCAN, then HSE06, 7 runs (284 to 285 atoms): 3,090 to 4,892 s each on 32 vCPUs (AMD EPYC, Intel Xeon)."]}